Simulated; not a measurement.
{"formula": "Y3Co", "space_group": "Pnma", "property": "surface energy and work function", "of": {"face": "(0 1 0)", "termination": "Y, with YCo at 1.73 Å beneath it as cut"}, "method": {"name": "r²SCAN on a slab", "program": "dft", "known_error": "In our r²SCAN tests on four faces of Fe and Ni, work functions were 0.25 to 1.0 eV too low, and Fe's mean surface energy matched measurement; other magnets' are untested."}, "notes": ["Those differ slightly, which adds to the error of any difference between the runs, and can by itself fail a check.", "The slab was started in the crystal's magnetic order, and no other was tried at the face.", "The surface stress is rough: in our test on one face of a metal, it went from 0.8 to 1.9 N/m with the mesh and the thickness.", "The moments are sizes, for each element's outermost atoms, however deep those lie. Each is within a sphere whose radius is about 0.4 of its atom's shortest bond, so a change in that bond at the face changes the value by that alone.", "The cut breaks 31.5 Y–Y (3.58 to 3.62 Å) and 9.0 Y–Co (3.37 Å) bonds per nm², for the two new faces together.", "The slab is bare and stoichiometric. A learned potential (PET-OMat) chose its cut and starting positions, from which r²SCAN relaxed it. A reconstruction may have been missed, and no other thickness was tried.", "The remaining notes are on the crystal's structure and ground state.", "r²SCAN puts the magnetic metals Cr, Fe and Co too low in energy beside many of their compounds, so one that has been made can seem unstable, most of all where that element is among its competing phases.", "r²SCAN can give a metal moments that are too large, or that the real one lacks, and can choose the wrong order."], "caution": "The crystal's structure or ground state is in some doubt; see the notes after the results.", "values": {"surface_energy_J_per_m2": 1.0, "work_function_eV": 2.86, "tensile_surface_stress_averaged_over_directions_N_per_m": 0.7, "outer_atoms_move_out_from_slab_middle_A": {"Y": -0.2}, "moment_within_spheres_of_topmost_atoms_μB": {"Co": 0.78}, "their_moment_within_spheres_in_the_crystal_μB": {"Co": 0.99}}, "structure": {"cell": {"a": 6.993, "b": 9.518, "c": 6.349}, "sites": [["Y", "4c", 0.0449, 0.25, 0.1394], ["Y", "8d", 0.1746, 0.0687, 0.6781], ["Co", "4c", 0.388, 0.25, 0.9569]], "relaxed_in": "r²SCAN", "starting_structure": "a calculated one from the Materials Project", "slab": {"atoms": 32, "thickness_A": 19.0, "surface_cell": {"a": 6.35, "b": 6.99, "gamma": 90.0}}}, "ground_state": {"method": "r²SCAN", "program": "dft", "energy_above_hull_meV_per_atom": 28, "magnetic_order": "antiferromagnetic"}, "notes_on_the_results": {"notes": ["The remaining notes are on the crystal's structure and ground state.", "Another structure of this formula, one from the Materials Project in space group P2_12_12_1, lies 8 meV per atom below the crystal."]}, "run_times": {"this_property": ["The learned potential PET-OMat, first guess at the structure, which DFT may not use (16 atoms): 9 s on 4 vCPUs (AMD EPYC).", "The learned potential PET-OMat, screening and relaxations of candidate slabs, 3 runs (at most 96 atoms): from 43 s (1 face) to 7.2 min (14 faces) on 16 vCPUs, summing to 9.2 min.", "r²SCAN relaxation in a fixed cell, 3 runs (32 atoms, spin-polarised, cell with vacuum): from 9.2 min (24 k-points, 7 steps) to 16 min (36 k-points, 9 steps) on 16 vCPUs (AMD EPYC), summing to 37 min.", "r²SCAN single point, 5 runs (spin-polarised): from 3.5 min (16 atoms, 504 k-points) to 9.0 min (32 atoms, 54 k-points, cell with vacuum) on 16 vCPUs (AMD EPYC), summing to 28 min.", "r²SCAN single point (32 atoms, 48 k-points, spin-polarised, cell with vacuum): 24 min on 16 vCPUs (AMD EPYC).", "Together these used 26 vCPU-hours.", "These runs were for 3 cuts of its faces together."]}}